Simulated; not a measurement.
{"formula": "BaHf15O31", "space_group": "P1", "property": "orbital make-up of the electronic states", "method": {"name": "r²SCAN, with Löwdin's projections of the states", "program": "our DFT code", "known_error": "In our tests on 61 crystals, our DFT code and VASP agreed within 0.05 eV on a centre and 1 point on a share nine times in ten, but another choice of orbitals often changes a share by 10 to 60% of itself, and typically moves a centre by 0.1 eV, or by 0.3 for an early metal's d and 0.7 for a metal's p."}, "notes": ["Our DFT code projects the states on free atoms' orbitals, made orthogonal by Löwdin's method, and our own script averages over energy, so counts and shares are approximate.", "A shell's centre is the mean energy of the middle 80% of its filled states, over all its element's atoms, and its marks are the means around their 10% and 90% points. Its count includes its share of the bonds, so a formally empty shell has one too.", "What a shell has below the lowest energy that is counted, as in the 2s bands of N, O and F, is left out, so its count can be short.", "Energies are from the valence-band top, and states are counted down to −12 eV, or −17 for Ba 5p. A shell may have gaps between its marks, so its centre is a mean and needn't be a level. Weight in a distant band can pull a mark far out, and the centre too.", "The shares of the highest filled and the lowest empty state are means over any states that are degenerate with them. Those within 0.3 eV can differ, since a flatter band nearby can outweigh that state.", "The rest of the states lies in shells that aren't named, such as most elements' outer s, or in no orbital, as between the atoms. Most metals' empty p shells aren't projected on, so their neighbours' counts and shares take in part of that weight.", "The empty d shell of Ba is projected on for the shares, and not for the counts.", "The d shell of Ba is wide enough to take in part of the neighbours' states, so its weight in the filled states can be too high.", "These states are calculated without spin–orbit coupling, which would split Ba 5p and Hf 5d.", "The remaining notes are on the crystal's structure and ground state.", "The gap in r²SCAN is typically 20 to 30% too narrow, by our tests."], "values": {"filled_shells": {"Ba 5p": {"electrons_per_atom": 5.8, "centre_eV": -9.99, "lower_mark_eV": -10.3, "upper_mark_eV": -6.8}, "Hf 5d": {"electrons_per_atom": 1.7, "centre_eV": -3.38, "lower_mark_eV": -4.8, "upper_mark_eV": -1.4}, "O 2p": {"electrons_per_atom": 5.0, "centre_eV": -2.39, "lower_mark_eV": -4.5, "upper_mark_eV": -0.6}}, "shares_within_0.3_eV_of_the_valence_band_top_percent": {"O 2p": 93, "Hf 5d": 3, "Ba 5d": 1, "the rest": 3}, "shares_within_0.3_eV_of_the_conduction_band_bottom_percent": {"Hf 5d": 54, "Ba 5d": 14, "O 2p": 12, "the rest": 20}, "shares_of_the_highest_filled_state_percent": {"O 2p": 91, "Hf 5d": 3, "Ba 5d": 1, "the rest": 5}, "shares_of_the_lowest_empty_state_percent": {"Hf 5d": 51, "Ba 5d": 12, "O 2p": 11, "the rest": 25}}, "structure": {"cell": {"a": 6.923, "b": 7.924, "c": 10.324, "alpha": 89.84, "beta": 89.29, "gamma": 87.43}, "sites": [["Ba", "1a", -0.0027, 0.0059, 0.0031], ["Hf", "1a", 0.2227, 0.7656, 0.2707], ["Hf", "1a", 0.233, 0.7459, 0.7498], ["Hf", "1a", 0.2353, 0.3298, 0.2984], ["Hf", "1a", 0.2357, 0.3285, 0.8072], ["Hf", "1a", 0.4611, 0.0271, 0.5502], ["Hf", "1a", 0.4773, 0.0281, 0.0622], ["Hf", "1a", 0.4882, 0.5879, 0.0178], ["Hf", "1a", 0.4949, 0.5731, 0.5069], ["Hf", "1a", 0.6999, 0.83, 0.791], ["Hf", "1a", 0.7224, 0.2699, 0.7695], ["Hf", "1a", 0.7262, 0.2737, 0.2606], ["Hf", "1a", 0.7374, 0.8338, 0.3029], ["Hf", "1a", 0.9683, 0.5137, 0.5537], ["Hf", "1a", 0.9695, 0.5161, 0.0502], ["Hf", "1a", 0.9806, 0.0805, 0.5165], ["O", "1a", 0.0099, 0.3067, 0.1718], ["O", "1a", 0.0134, 0.8917, 0.3857], ["O", "1a", 0.0174, 0.2872, 0.6612], ["O", "1a", 0.185, 0.5697, 0.9068], ["O", "1a", 0.186, 0.9556, 0.6386], ["O", "1a", 0.1895, 0.5525, 0.4101], ["O", "1a", 0.2362, 0.9704, 0.1658], ["O", "1a", 0.2618, 0.1459, 0.4376], ["O", "1a", 0.2653, 0.546, 0.1522], ["O", "1a", 0.2676, 0.5337, 0.6483], ["O", "1a", 0.2913, 0.1513, 0.9345], ["O", "1a", 0.4215, 0.8083, 0.9002], ["O", "1a", 0.4421, 0.2077, 0.6844], ["O", "1a", 0.4442, 0.8047, 0.4063], ["O", "1a", 0.4462, 0.2313, 0.1784], ["O", "1a", 0.5053, 0.7849, 0.6535], ["O", "1a", 0.5181, 0.3948, 0.3759], ["O", "1a", 0.5174, 0.4139, 0.8718], ["O", "1a", 0.5326, 0.7811, 0.1573], ["O", "1a", 0.6711, 0.0505, 0.896], ["O", "1a", 0.6885, 0.06, 0.4167], ["O", "1a", 0.6939, 0.4562, 0.6299], ["O", "1a", 0.6959, 0.4599, 0.1226], ["O", "1a", 0.741, 0.0438, 0.1695], ["O", "1a", 0.7679, 0.0336, 0.6592], ["O", "1a", 0.7695, 0.6435, 0.4387], ["O", "1a", 0.7738, 0.6801, 0.9421], ["O", "1a", 0.9336, 0.3089, 0.4139], ["O", "1a", 0.9377, 0.3285, 0.8996], ["O", "1a", 0.9452, 0.7107, 0.7015], ["O", "1a", 0.9495, 0.7207, 0.1812]], "relaxed_in": "r²SCAN", "starting_structure": "a calculated one from the Open Quantum Materials Database"}, "ground_state": {"method": "r²SCAN", "program": "our DFT code", "energy_above_hull_meV_per_atom": 91, "magnetic_order": "none"}, "notes_on_the_results": {"notes": ["The highest energy at which Ba 5p holds most of the states is −9.67 eV, and the next band begins 4.15 eV above that."]}, "run_times": {"this_property": ["Our DFT code, r²SCAN single point with density of states, 2 runs (47 atoms, 48 k-points, 336-point k-mesh for the density of states): 22 to 23 min each on 16 vCPUs (AMD EPYC).", "Of these, the runs added for the analysis of the shells (methods run: r²SCAN) used 5.8 vCPU-hours.", "Of these, the runs added for the analysis of the band edges (methods run: r²SCAN) used 6.0 vCPU-hours.", "A calculation may also rest on runs that weren't added for it."]}}